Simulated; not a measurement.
{"film": "amorphous Ga–Zn oxide (Ga:Zn = 1:2)", "defect": "one H in an oxygen vacancy", "series": "Single H atoms in oxygen vacancies in amorphous Ga–Zn oxide (Ga:Zn = 1:2), from site to site", "method": "Plane-wave PAW DFT in our DFT code, at the one k-point (¼, ¼, ¼) and at the film's own fixed lattice. r²SCAN found the structures, with the middle of a smooth cutoff at 330 eV in the searches and then at 540 eV. HSE06, DD-PBE0 and HISS are single points at those structures, at 510 eV. DD-PBE0 has 1/ε∞ = 0.302 of exact exchange, by the film's calculated ε∞, and HISS is a double range-separated hybrid. An even number of electrons was relaxed without spin, and then tested for a lower magnetic state in r²SCAN, but in the hybrids only at saddles with a narrow gap. \"HSE06, relaxed\" is no single point, but has each structure converged again in HSE06. At each charge DFT relaxed starting structures about the site, and for a full shell that stayed there a learned potential proposed more. The lowest form at the site was taken, which needn't be the lowest in the cell. Where hops were searched, it then settled, step by step, into any lower minimum that it reaches with its electrons kept, either over less than 0.2 eV or, if that minimum is no hop away, by a way no higher than its lowest hop. Values are for the settled form unless they say otherwise. Only forms with the H on metal were searched, and a hydroxyl beside trapped electrons may lie lower. Further electrons count as the defect's if a metal within 4.2 Å of the H has a good share of them, so their trap may be a new bond beside it. Some starts at −1 moved metals or an O by 1 to 3 Å to make room for one, and how fast such a form arises is unknown. The learned potential followed up only the first round of those starts, and only where that gave a new or lower form. A formation energy has the Fermi level at the conduction edge, counts O from ½O₂ and H from ½H₂ at rest, and has Kumagai and Oba's correction for a charge's images. A level (q/q′) is the Fermi level at which those charges tie. Levels are counted from the same method's conduction edge in the perfect cell, with its atoms at rest, so a negative one is in the gap and a positive one in the band. That edge is at Γ, from a 2×2×2 mesh. Electrons that spread over more than a quarter of the atoms are the band's, and give no value. Atoms' shares and charges, lengths and harmonic wavenumbers are r²SCAN's. A free energy adds the ideal gas and three modes for each atom that comes or goes, and no other change in the film's vibrations or edges. To see whether the glass itself had relaxed, each full shell's form was undone, with any missing O put back in the best of up to 25 holes. A form one hop away wasn't, and may include such a gain. It's the end of one of the lowest few hops, and others may end lower. In, Ga and Zn count as bonded to O within 2.65, 2.35 and 2.5 Å, and to H within 2.45, 2.2 and 2.25. A bond to O is broken or made if it passes that by 0.15 Å on both sides. Coordinates are in Å from the O, the vacant site, the H or the middle of two H.", "film's_making": "The film is modelled by 7 cubic, periodic and stoichiometric cells of 156 atoms, with no surface and no hydrogen of their own. A learned potential cooled each from a melt, at 30 K/ps from 1,900 to 700 K, at no pressure. Most compositions were cooled more slowly, but those like this one then tend to crystallise. 1 more of this film's cells was dropped for beginning to crystallise. r²SCAN relaxed the cells to zero pressure, though a cube keeps a shear stress of about 1 GPa, and aged them: it put a vacancy (neutral, and +2) or a proton at each O, or a hydride beside each metal atom, relaxed, undid that and relaxed again, and kept any form that was over 0.04 eV lower with no O–O or metal–metal bond. A wider search can still find lower ones. A sputtered or ALD film isn't made so, and its structure may differ.", "known_errors": "At 34 sites r²SCAN's search was repeated with twice the effort and another seed. Of their 60 forms, 49 kept their energy within 0.05 eV. Seven came out lower, by up to 0.4 eV (about 30% of r²SCAN's gap), and four higher, by up to 0.75. Forms in five compositions were relaxed again in cells eight times as large, in r²SCAN at the lower cutoff and with no new search. Some bare vacancies then gave their electrons to the band, and fell by 0.4 to 1.5 eV (30% of r²SCAN's gap or more), so the small cell can hold forms that a film wouldn't. They were all three neutral ones whose filled level lay within 0.3 eV of the conduction edge, three of 13 from there to 0.7, and seven of nine at +1 within 0.6, but none of 13 deeper forms. With electrons kept at the defect, 39 levels moved by 0.05 eV (root mean square; 4% of that gap), and 81 formation energies by 0.06, but 20 others, in which more than five atoms move over 0.5 Å, by 0.18 (15%). At the same structures, 16 r²SCAN levels differed in VASP by 0.04 eV, and 40 formation energies by 0.07 (root mean squares; 3 and 5% of the gap). From each method's conduction edge, 29 levels lay on average 0.57 eV higher in r²SCAN than in the RPA with G₀W₀'s edge, and 0.40 higher in HSE06 (19 and 14% of G₀W₀'s gap). DD-PBE0's and HISS's differed from the RPA's by 2 and 5% of it (root mean squares), though their gaps are 17% wider. Those tests were made before starts that rearrange the film were added at −1. With about twice the starts, that form's energy then stayed within 0.05 eV at 11 of 16 sites, fell at two, by up to 0.7 eV (about half of r²SCAN's gap), and rose at three, by up to 0.5. In cells eight times as large, 20 forms with two electrons trapped beside one H were relaxed again too. Five of the nine whose filled level lay over r²SCAN's conduction edge or within 0.3 eV of it gave them to the band, but none of 11 deeper ones. With their electrons kept, their levels moved by 0.05 eV (root mean square; 3% of r²SCAN's gap). ", "lab_check": "We found no measured thermodynamic level or formation energy of this defect in an amorphous film, so those and their trends with composition are unchecked. In crystalline ZnO, r²SCAN makes H on an O site a shallow donor, as is observed. Five of hydrogen's harmonic wavenumbers in crystalline ZnO and In₂O₃ were 5.3% from measured ones in r²SCAN (root mean square, with the stretches' anharmonicity taken out), which just misses our bar of 5%. This defect's two were 8% low and 5% high. HSE06's gap of amorphous InGaZnO₄ is 21% under measured ones, and DD-PBE0's and HISS's are 8 to 9% over.", "cell": {"atoms": "Ga24 Zn48 O84", "side_Å": 12.56, "film's_density_g/cm³": 5.14}, "site": "cell 4, site 75 (Ga3), an O that was chosen at random, apart from its cell's others", "that_O_in_the_perfect_film": {"its_metals_(and_how_many_O_each_has)": "Ga at 1.84 Å (4 O), Ga at 1.90 Å (4 O), Ga at 2.03 Å (5 O)", "Bader_charge_e": -1.32, "electron's_potential_energy_over_the_mean_at_O_eV": -0.45, "atoms_within_3.5_Å_xyz": "O 0.00 0.00 0.00; Ga 0.50 1.37 -1.13; Ga 0.07 0.13 1.89; Ga -1.88 -0.77 -0.11; O -1.73 -0.27 1.78; O 1.18 0.62 -2.62; O -2.33 -0.11 -1.87; O -1.01 2.38 -1.61; O 1.41 2.71 -0.19; O 0.67 -1.40 2.67; O 0.87 1.61 2.61; O -1.89 -2.53 -0.71; Zn 1.37 -2.72 1.46; O 1.39 -3.09 -0.42"}, "cell's_gap_eV": {"r²SCAN": 1.69, "HSE06": 2.92, "DD-PBE0": 4.14, "HISS": 3.82, "HSE06, relaxed": 2.95}, "calculated_static_permittivity_in_the_correction": 10.6, "charges": [{"charge": "+1", "starting_structures": "26", "hydrogen_is": "H on metal", "hydrogen": [{"nearest_O_Å": 2.564, "its_metals": "Ga at 1.71 Å (3 O), Ga at 1.74 Å (3 O)", "Bader_charge_e": -0.47}], "from_the_chosen_site_Å": 0.88, "film's_change": {"furthest_move": "O by 0.88 Å", "move_over_0.5_Å": "1 O and 4 Zn", "bonds_broken": "3 Zn–O", "bonds_made": "1 Ga–O and 4 Zn–O"}, "atoms_within_3.5_Å_xyz": "H 0.00 0.00 0.00; Ga -0.13 1.17 -1.23; Ga -0.71 -0.01 1.59; O -2.41 0.00 0.87; O 0.67 2.58 -0.34; O 0.46 0.32 -2.72; O 0.05 1.41 2.44; O -0.52 -1.62 2.34; Zn 1.53 2.19 1.41; O -1.75 1.91 -1.67; Zn 0.57 -2.92 1.42; O 3.00 0.88 1.19; O 0.50 -3.28 -0.51; Ga -3.13 -1.16 -0.46", "H's_wavenumbers_cm⁻¹": [1557, 1002, 702], "formation_energy_eV": {"r²SCAN": 3.62, "HSE06": 3.79, "DD-PBE0": 4.34, "HISS": 4.37, "HSE06, relaxed": 3.79}, "of_which_the_images'_correction_in_r²SCAN_eV": 0.11, "a_lower_form_one_hop_away": {"hop": "from H on metal to a hydroxyl", "barrier_in_r²SCAN_eV": 1.51, "formation_energy_eV": {"r²SCAN": 3.52, "HSE06": 3.61, "DD-PBE0": 4.19, "HISS": 4.28, "HSE06, relaxed": 3.62}}, "to_add_for_a_free_energy_eV": {"for its O, against 0.2 bar of O₂": {"100 °C": -0.4}, "for its H, against 0.05 bar of H₂": {"100 °C": 0.32}, "note": "Those two gases can't be in equilibrium together. In H₂, water sets a far lower potential for O, which wasn't calculated."}}, {"charge": "0", "starting_structures": "10, of which 5 gave electrons to the conduction band", "hydrogen_is": "H on metal", "hydrogen": [{"nearest_O_Å": 2.727, "its_metals": "Ga at 1.60 Å (3 O)", "Bader_charge_e": -0.44}], "trapped_electrons": {"of_the_highest_filled_level": "Ga with 3 O has 30% (and gains 0.51 e)"}, "from_the_chosen_site_Å": 1.46, "film's_change": {"furthest_move": "O by 0.72 Å", "move_over_0.5_Å": "1 O", "bonds_broken": "1 Zn–O", "bonds_made": "1 Zn–O"}, "trapped_electrons'_Kohn–Sham_level_eV": {"r²SCAN": 0.05, "HSE06": -0.44, "DD-PBE0": -1.46, "HISS": -0.9, "HSE06, relaxed": -0.61}, "formation_energy_eV": {"r²SCAN": 4.65, "HSE06": 4.57, "DD-PBE0": 4.63, "HISS": 4.86, "HSE06, relaxed": 4.56}}, {"charge": "−1", "starting_structures": "54, of which 11 gave electrons to the conduction band, 4 trapped their charge elsewhere in the film and 1 went to another place or bonding", "hydrogen_is": "H on metal", "hydrogen": [{"nearest_O_Å": 2.64, "its_metals": "Zn at 1.62 Å (3 O), Zn at 1.85 Å (4 O)", "Bader_charge_e": -0.43}], "trapped_electrons": {"of_the_highest_filled_level": "Ga with 3 O has 11% (and gains 0.68 e), Ga with 3 O has 9% (and gains 0.53 e), Zn with 3 O has 7% (and gains 0.11 e)", "closest_of_those_metals": "Ga–Ga at 2.52 Å, against 3.29 in the perfect film"}, "from_the_chosen_site_Å": 2.85, "film's_change": {"furthest_move": "Zn by 0.80 Å", "move_over_0.5_Å": "1 Zn and 2 O", "bonds_made": "2 Zn–O"}, "atoms_within_3.5_Å_xyz": "H 0.00 0.00 0.00; Zn 1.26 0.45 0.91; Zn -0.90 -1.18 1.11; O -1.30 -2.20 -0.67; O 0.97 -1.05 2.25; O -2.07 0.07 2.00; Ga -2.27 1.60 1.04; O 1.37 2.47 0.93; O 1.60 -2.62 -0.35; O 3.22 0.46 0.68; Ga -1.91 2.61 -1.25; Ga 0.13 -3.24 -1.26", "H's_wavenumbers_cm⁻¹": [1561, 912, 567], "trapped_electrons'_Kohn–Sham_level_eV": {"r²SCAN": -0.95, "HSE06": -1.81, "DD-PBE0": -2.92, "HISS": -2.45, "HSE06, relaxed": -1.79}, "formation_energy_eV": {"r²SCAN": 4.39, "HSE06": 4.0, "DD-PBE0": 3.58, "HISS": 4.03, "HSE06, relaxed": 3.98}, "of_which_the_images'_correction_in_r²SCAN_eV": 0.14, "to_add_for_a_free_energy_eV": {"for its O, against 0.2 bar of O₂": {"100 °C": -0.4}, "for its H, against 0.05 bar of H₂": {"100 °C": 0.3}, "note": "Those two gases can't be in equilibrium together. In H₂, water sets a far lower potential for O, which wasn't calculated."}}], "level_(+1/−1)_from_the_conduction_edge_eV": {"r²SCAN": 0.38, "HSE06": 0.11, "DD-PBE0": -0.38, "HISS": -0.17, "HSE06, relaxed": 0.09}, "that_level_with_the_lower_forms_one_hop_away_eV": {"r²SCAN": 0.43, "HSE06": 0.19, "DD-PBE0": -0.31, "HISS": -0.13, "HSE06, relaxed": 0.18}, "stable_charge_at_the_conduction_edge,_before_any_hop": {"r²SCAN": "+1", "HSE06": "+1", "DD-PBE0": "−1", "HISS": "−1", "HSE06, relaxed": "+1"}, "those_methods_agree_on_it": false, "formation_energy_of_this_site's_vacancy_with_no_H,_before_any_settling_elsewhere,_by_charge_eV": {"+2": {"r²SCAN": 4.57, "HSE06": 5.03, "DD-PBE0": 6.16, "HISS": 6.21, "HSE06, relaxed": 5.08}, "0": {"r²SCAN": 3.57, "HSE06": 3.39, "DD-PBE0": 3.45, "HISS": 3.66, "HSE06, relaxed": 3.38}}, "energy_of_filling_it_from_H₂,_for_each_H,_with_electrons_at_the_conduction_edge_eV": {"from charge 0 to +1": {"r²SCAN": 0.06, "HSE06": 0.4, "DD-PBE0": 0.89, "HISS": 0.71, "HSE06, relaxed": 0.4}, "from charge +2 to +1": {"r²SCAN": -0.94, "HSE06": -1.25, "DD-PBE0": -1.82, "HISS": -1.84, "HSE06, relaxed": -1.3}}, "notes": ["At charge +1, the film doesn't go back once the defect is undone, but in r²SCAN stays 0.05 eV over where it began.", "At charge 0, in r²SCAN and HSE06, the highest filled level lies over the conduction edge or within 0.6 eV of it, so in a larger cell the band may take its electrons."], "note_on_the_runs": "A run of rough relaxations has up to four, with the time of all and the steps of the longest.", "run_times": ["rough r²SCAN relaxations of a search, in our DFT code, 56 runs (156 atoms): 61 to 2,811 s each on 4 vCPUs (AMD EPYC, Intel Xeon).", "relaxations with a learned potential, and not DFT, 2 runs (156 atoms): 5 to 6 s each on one shared H100.", "r²SCAN relaxation and single point, in our DFT code, 5 runs (156 atoms): 164 to 778 s each on 8 vCPUs (AMD EPYC, Intel Xeon).", "single points in HSE06, DD-PBE0, HISS, with the search for lower states, in our DFT code, 4 runs (156 atoms): 37 to 71 s each on one H100.", "HSE06 relaxation and single point, in our DFT code, 4 runs (156 atoms): 20 to 58 s each on one H100.", "r²SCAN force constants by finite differences, in our DFT code, 3 runs (156 atoms): 135 to 631 s each on 8 vCPUs (AMD EPYC, Intel Xeon).", "the molecule O₂ in each method, in our DFT code (2 atoms): 43 s on one H200.", "the molecule H₂ in each method, in our DFT code (2 atoms): 42 s on one H200.", "single points in r²SCAN, HSE06, DD-PBE0, HISS, with the search for lower states, in our DFT code (156 atoms): 116 s on one H100.", "single points in HSE06, with the search for lower states, in our DFT code (156 atoms): 33 s on one H100."]}